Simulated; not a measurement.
{"material": "amorphous SiO₂/largely crystalline HfO₂ with an oxide layer of 50% V and 50% Zr", "family": "dipole layers between amorphous silica and largely crystalline hafnia", "design": {"dopant": "V", "codopant": "Zr", "share": 50}, "added_cations_1e14_per_cm2": {"V": 3.63, "Zr": 3.63}, "method": "Learned potentials made this structure. NEP89 quenched the two films, and PET-MAD relaxed them, and then, with every mass set to 25 u, melted the middle of the stack at 5000 K, held it at 3200 K for 4.5 ps, cooled it to 1400 K in 9 ps and then to 100 K, and relaxed it. r²SCAN at 500 eV (PAW, Γ point, dipole correction) then relaxed it for up to 12 steps, towards 0.12 eV/Å. Atoms tagged 0 stayed where the potentials put them, and those tagged 2 moved as one body. The undoped stacks' and crystalline oxides' values were calculated beforehand in the DFT code, with the same PAW files. A threshold shift is the vacuum step of a blank, which is the same stack with a layer of HfO₂, less this stack's.", "check_against_measurements": "This method missed its check: for six elements, differences between mean shifts were 0.32 V off, where 0.25 was allowed and predicting no change gives 0.44. That supports a large change's direction, and not its size. The other quantities are unchecked. No measured shift was compared for V. No measured shift was compared for Zr.", "limits": "There is no silicon channel, gate metal or fixed charge, and the layer was put at the interface by hand. The potentials have no explicit long-range electrostatics. PET-MAD's energies favour large dipoles more than r²SCAN's do, so it probably exaggerates differences between layers. The slab's free faces can set its gap. The melt's height is fixed by an assumed volume for each oxide, which the added thickness mostly repeats.", "note": "This is one small glass. Its step scatters from glass to glass by 0.6 to 1.2 V, depending on the layer, so only the mean of many is a prediction. A state's shares are as the DFT code divides it among the atoms, and another division would give other shares.", "zero_of_the_shifts": "The blank only adds HfO₂ to HfO₂, which should shift nothing, yet its vacuum step lies 0.26 ± 0.05 V from that of the stack with no layer, for an unknown cause. So the zero of these shifts is unsure by about that much, and those from the blank were mostly more negative than the measured ones. This layer's mean shift is negative from the blank and positive from the stack with no layer, so the calculation doesn't show which way it moves a threshold.", "threshold_shift_of_all_cells_V": {"mean": -0.211, "standard_error": 0.069, "cells": 127, "mean_from_the_stack_with_no_layer": 0.052}, "r2SCAN": {"vacuum_step_hafnia_less_silica_eV": -0.684, "slab_gap_eV": 1.914, "highest_filled_state_shares": {"O": 0.95, "Si": 0.0, "Hf": 0.05, "Zr": 0.0, "V": 0.0}, "lowest_empty_state_shares": {"O": 0.25, "Si": 0.0, "Hf": 0.02, "Zr": 0.02, "V": 0.71}, "threshold_shift_V": -0.991, "largest_force_left_eV_per_angstrom": 0.73, "dopants": {"V": {"effective_coordination_number": 3.9, "oxygen_bond_angstrom": 1.73, "share_of_its_oxygens_on_Si": 0.06, "share_of_its_oxygens_on_Hf": 0.71}, "Zr": {"effective_coordination_number": 5.22, "oxygen_bond_angstrom": 2.086, "share_of_its_oxygens_on_Si": 0.2, "share_of_its_oxygens_on_Hf": 0.53}}, "Si_O_Si_bridges": 45, "oxygens_on_one_Si": 6, "O_O_bonds": 0}, "structure_from_the_learned_potentials": {"cell_angstrom": [10.5, 10.5, 30.0], "elements": "O O O Si O O O Si Si Si O O O O Si O O O O O O O O O O Si Si O O O Si Si O Si O O Si O O O Si Si Si O Si O O Si O O O O O O O O Si O Si O O Si Si O Si O Si Si O Si O O O Hf O O Hf O O Hf O O O Hf O O Hf Hf Hf O O Hf Hf O O O Hf Hf O O O O O O O Hf O Hf Hf Hf O O O O O O O Hf O O Hf O O Hf O Hf O O O Hf Hf O Hf O O O O O O O O Hf Hf O Zr O O V V O O O Zr O O O O O O V O O O O Zr O Zr O V O", "tags": "10011101101011011000001010011010111000100000101001110010001011000011011122122111111212222111221121222212211112121222111122112111111121211222212111111111111111111111111111", "positions_angstrom": [[9.035, 9.618, 13.8], [8.244, 7.063, 5.314], [1.873, 1.411, 7.133], [3.116, 3.985, 12.365], [2.363, 5.432, 12.598], [2.474, 6.206, 10.232], [1.326, 9.439, 7.403], [8.997, 6.432, 11.108], [9.654, 2.496, 9.762], [7.905, 9.722, 8.61], [6.894, 3.237, 12.441], [9.821, 8.393, 6.592], [8.402, 5.314, 12.105], [2.001, 2.844, 12.51], [4.308, 3.884, 6.523], [2.046, 0.272, 12.029], [6.752, 9.448, 12.464], [9.495, 9.501, 8.939], [7.973, 9.884, 5.399], [5.726, 4.216, 5.799], [7.394, 2.097, 5.667], [3.8, 10.243, 7.628], [10.398, 1.481, 13.147], [7.485, 3.846, 7.716], [8.137, 6.169, 9.702], [7.238, 3.66, 6.103], [0.405, 1.994, 6.883], [0.386, 2.016, 10.675], [7.557, 7.427, 13.923], [1.698, 5.361, 7.869], [5.949, 10.017, 11.195], [2.68, 9.256, 8.25], [3.733, 3.857, 10.845], [2.744, 9.492, 11.313], [8.266, 1.894, 10.437], [7.784, 0.582, 7.729], [1.443, 4.853, 6.339], [3.001, 4.612, 5.828], [4.163, 3.687, 13.578], [8.394, 4.509, 5.324], [8.338, 4.94, 8.574], [3.43, 1.327, 7.523], [1.965, 6.646, 8.809], [0.536, 7.417, 8.866], [8.071, 8.648, 12.96], [4.382, 4.26, 8.127], [9.311, 4.067, 9.582], [0.031, 8.687, 7.995], [7.431, 8.528, 7.571], [2.283, 9.614, 9.77], [4.392, 9.547, 11.231], [8.668, 7.939, 11.62], [0.649, 3.451, 6.246], [0.347, 5.81, 5.536], [6.825, 9.769, 9.839], [4.195, 2.248, 6.436], [9.213, 5.822, 5.851], [9.158, 5.789, 7.478], [6.835, 2.383, 11.042], [9.852, 1.128, 6.003], [2.141, 8.105, 11.966], [1.09, 1.607, 12.081], [8.248, 0.815, 6.175], [3.086, 7.684, 8.19], [8.273, 8.459, 6.156], [10.147, 2.132, 8.278], [1.715, 6.554, 11.618], [4.435, 3.329, 9.485], [3.798, 1.894, 8.995], [7.178, 4.769, 12.969], [0.123, 6.327, 11.35], [6.009, 3.169, 9.902], [9.181, 0.976, 22.41], [5.258, 9.812, 23.111], [9.904, 5.353, 15.66], [3.984, 2.67, 24.308], [5.457, 6.133, 22.798], [4.233, 10.419, 17.995], [9.478, 7.805, 21.944], [3.979, 4.268, 20.223], [2.311, 4.591, 19.406], [1.968, 3.785, 15.959], [3.93, 6.052, 14.96], [2.877, 7.695, 24.055], [9.302, 8.1, 16.28], [1.089, 4.346, 22.615], [5.351, 2.6, 22.768], [7.811, 0.933, 23.946], [0.419, 6.342, 22.598], [10.361, 4.411, 18.244], [4.79, 7.646, 18.32], [4.267, 0.492, 19.971], [2.637, 4.349, 23.917], [3.438, 9.65, 24.503], [9.054, 3.836, 22.141], [7.134, 6.966, 21.741], [0.018, 2.544, 22.875], [2.747, 0.307, 16.392], [6.056, 8.081, 23.6], [6.906, 5.92, 24.295], [3.843, 4.253, 22.272], [6.371, 4.318, 22.391], [4.699, 2.394, 20.6], [8.771, 9.454, 23.908], [1.182, 8.29, 23.145], [1.029, 6.168, 19.137], [7.706, 5.255, 19.623], [9.81, 0.686, 14.779], [6.111, 5.952, 18.344], [8.032, 7.554, 23.469], [10.171, 9.889, 20.442], [9.18, 2.603, 24.428], [2.36, 7.684, 18.688], [1.506, 2.679, 24.48], [1.607, 6.104, 24.359], [1.161, 0.687, 22.94], [10.084, 5.622, 20.612], [8.49, 6.981, 20.218], [5.568, 3.949, 18.889], [2.393, 10.4, 20.169], [10.268, 9.783, 22.346], [3.91, 7.723, 22.396], [4.375, 5.296, 17.243], [0.741, 0.699, 19.389], [6.194, 10.49, 24.686], [3.23, 7.001, 16.936], [4.944, 9.352, 20.803], [7.516, 2.637, 20.625], [4.828, 6.123, 20.412], [3.617, 7.794, 20.296], [9.192, 3.784, 20.052], [9.976, 2.788, 16.052], [7.943, 4.246, 23.793], [5.865, 3.06, 15.855], [6.474, 0.871, 22.381], [1.886, 6.81, 20.974], [6.19, 0.949, 19.018], [6.704, 2.685, 24.276], [9.336, 5.979, 23.805], [3.86, 0.873, 22.432], [4.062, 5.961, 24.317], [5.616, 9.203, 17.105], [2.736, 1.069, 24.079], [1.465, 6.015, 17.063], [5.744, 1.485, 14.572], [5.691, 10.31, 15.404], [1.869, 1.274, 17.842], [5.327, 6.894, 14.272], [0.428, 4.33, 16.568], [5.854, 5.709, 12.974], [3.787, 1.713, 15.379], [8.046, 2.841, 18.177], [8.187, 6.548, 15.631], [6.093, 7.37, 15.979], [7.4, 5.242, 16.954], [10.067, 10.199, 17.864], [9.916, 7.617, 18.846], [5.926, 1.125, 11.559], [7.711, 4.676, 14.497], [9.009, 8.892, 17.766], [4.697, 8.153, 13.603], [7.819, 1.625, 14.973], [1.045, 0.078, 15.397], [3.492, 8.827, 16.184], [7.976, 3.336, 16.125], [7.384, 7.663, 18.647], [3.94, 3.946, 15.616], [0.116, 2.349, 20.42], [6.656, 2.524, 19.221], [7.559, 9.767, 17.353]]}, "structure_after_r2SCAN": {"cell_angstrom": [10.5, 10.5, 30.0], "elements": "O O O Si O O O Si Si Si O O O O Si O O O O O O O O O O Si Si O O O Si Si O Si O O Si O O O Si Si Si O Si O O Si O O O O O O O O Si O Si O O Si Si O Si O Si Si O Si O O O Hf O O Hf O O Hf O O O Hf O O Hf Hf Hf O O Hf Hf O O O Hf Hf O O O O O O O Hf O Hf Hf Hf O O O O O O O Hf O O Hf O O Hf O Hf O O O Hf Hf O Hf O O O O O O O O Hf Hf O Zr O O V V O O O Zr O O O O O O V O O O O Zr O Zr O V O", "tags": "10011101101011011000001010011010111000100000101001110010001011000011011122122111111212222111221121222212211112121222111122112111111121211222212111111111111111111111111111", "positions_angstrom": [[9.137, 9.262, 13.852], [8.244, 7.063, 5.314], [1.873, 1.411, 7.133], [3.06, 3.969, 12.324], [2.398, 5.453, 12.6], [2.43, 6.196, 10.239], [1.326, 9.439, 7.403], [8.973, 6.378, 11.136], [9.652, 2.462, 9.752], [7.905, 9.722, 8.61], [6.895, 3.211, 12.236], [9.821, 8.393, 6.592], [8.436, 5.256, 12.154], [1.833, 2.94, 12.375], [4.308, 3.884, 6.523], [2.226, 0.333, 11.979], [6.755, 9.473, 12.667], [9.495, 9.501, 8.939], [7.973, 9.884, 5.399], [5.726, 4.216, 5.799], [7.394, 2.097, 5.667], [3.8, 10.243, 7.628], [10.48, 1.258, 13.047], [7.485, 3.846, 7.716], [8.123, 6.132, 9.719], [7.238, 3.66, 6.103], [0.405, 1.994, 6.883], [0.388, 1.906, 10.604], [7.528, 7.219, 14.028], [1.698, 5.361, 7.869], [6.013, 9.926, 11.248], [2.68, 9.256, 8.25], [3.746, 3.866, 10.83], [2.82, 9.475, 11.319], [8.268, 1.809, 10.35], [7.784, 0.582, 7.729], [1.443, 4.853, 6.339], [3.001, 4.612, 5.828], [4.02, 3.455, 13.532], [8.394, 4.509, 5.324], [8.338, 4.94, 8.574], [3.43, 1.327, 7.523], [1.965, 6.646, 8.809], [0.536, 7.417, 8.866], [8.028, 8.445, 13.07], [4.382, 4.26, 8.127], [9.301, 4.04, 9.587], [0.031, 8.687, 7.995], [7.431, 8.528, 7.571], [2.352, 9.609, 9.781], [4.472, 9.403, 11.297], [8.489, 7.845, 11.638], [0.649, 3.451, 6.246], [0.347, 5.81, 5.536], [6.898, 9.644, 9.904], [4.195, 2.248, 6.436], [9.213, 5.822, 5.851], [9.158, 5.789, 7.478], [6.828, 2.292, 10.925], [9.852, 1.128, 6.003], [2.158, 8.12, 11.966], [1.136, 1.562, 11.995], [8.248, 0.815, 6.175], [3.086, 7.684, 8.19], [8.273, 8.459, 6.156], [10.147, 2.132, 8.278], [1.71, 6.57, 11.639], [4.434, 3.321, 9.474], [3.798, 1.894, 8.995], [7.106, 4.679, 12.851], [0.104, 6.377, 11.398], [6.006, 3.094, 9.798], [9.029, -0.022, 22.241], [5.106, 8.814, 22.942], [9.701, 4.473, 15.602], [3.832, 1.672, 24.14], [5.305, 5.135, 22.629], [4.266, 9.21, 17.922], [9.323, 6.841, 21.766], [3.902, 3.287, 20.064], [2.257, 3.574, 19.188], [1.92, 2.943, 15.809], [4.082, 5.724, 14.942], [2.725, 6.697, 23.886], [9.643, 7.34, 16.204], [0.937, 3.348, 22.446], [5.199, 1.602, 22.599], [7.659, -0.065, 23.777], [0.268, 5.344, 22.429], [10.33, 3.493, 18.15], [4.614, 6.769, 18.168], [4.112, -0.423, 19.761], [2.485, 3.35, 23.749], [3.286, 8.652, 24.334], [8.89, 2.832, 21.962], [7.006, 5.913, 21.601], [-0.133, 1.546, 22.706], [2.76, -0.472, 16.528], [5.904, 7.083, 23.431], [6.754, 4.922, 24.127], [3.691, 3.255, 22.104], [6.219, 3.32, 22.222], [4.668, 1.414, 20.444], [8.619, 8.456, 23.74], [1.031, 7.292, 22.976], [0.995, 5.129, 19.091], [7.618, 4.285, 19.476], [9.957, 0.395, 14.666], [5.904, 5.041, 18.256], [7.88, 6.556, 23.301], [10.12, 8.927, 20.244], [9.028, 1.605, 24.259], [2.172, 6.707, 18.582], [1.354, 1.68, 24.311], [1.455, 5.106, 24.19], [1.009, -0.311, 22.771], [9.967, 4.648, 20.477], [8.314, 6.017, 20.088], [5.462, 2.966, 18.67], [2.398, 9.003, 20.216], [10.116, 8.785, 22.178], [3.759, 6.725, 22.228], [4.248, 4.464, 17.047], [0.907, -0.287, 19.492], [6.043, 9.492, 24.517], [3.112, 6.347, 16.787], [4.921, 8.425, 20.599], [7.428, 1.635, 20.337], [4.689, 5.145, 20.216], [3.419, 7.008, 20.165], [9.104, 2.823, 19.901], [9.909, 2.04, 16.009], [7.791, 3.248, 23.624], [5.917, 2.394, 15.638], [6.322, -0.127, 22.213], [1.76, 5.79, 20.868], [6.142, -0.084, 18.751], [6.553, 1.687, 24.107], [9.184, 4.981, 23.637], [3.709, -0.125, 22.263], [3.91, 4.963, 24.148], [6.074, 8.369, 17.652], [2.584, 0.071, 23.91], [1.351, 5.147, 16.882], [5.948, 0.459, 14.777], [6.276, 9.586, 16.013], [2.543, 0.467, 18.474], [5.401, 6.654, 14.332], [0.452, 3.608, 16.493], [5.82, 5.67, 12.819], [3.982, 0.812, 15.475], [7.916, 1.98, 17.884], [8.169, 6.023, 15.636], [6.248, 6.86, 16.106], [7.386, 4.63, 16.912], [10.939, 9.306, 17.746], [9.848, 6.622, 18.724], [5.947, 1.03, 11.435], [7.474, 4.447, 14.415], [9.703, 8.088, 17.736], [4.816, 8.059, 13.907], [7.882, 1.134, 14.708], [1.167, -0.112, 15.426], [2.88, 8.105, 16.01], [8.002, 2.861, 15.896], [6.99, 6.797, 18.8], [3.975, 3.145, 15.493], [0.054, 1.377, 20.352], [6.593, 1.557, 18.922], [8.227, 8.818, 17.858]]}, "run_times": ["melt and quench of 2 cells with the learned potential PET-MAD, 64 runs (170 atoms): 2,926 to 6,431 s each on 4 vCPUs (AMD EPYC, Intel Xeon).", "r²SCAN relaxation, 128 runs (170 atoms): 110 to 1,240 s each on 16 vCPUs (AMD EPYC, Intel Xeon).", "HSE06 single point, 3 runs (170 atoms): 637 to 2,384 s each on 16 vCPUs (AMD EPYC, Intel Xeon)."]}